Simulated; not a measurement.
{"formula": "LiBaHf2F11", "space_group": "I4/m", "property": "band gap", "method": {"name": "HSE06, without phonons or spin–orbit coupling, but for the values that name the coupling", "program": "dft"}, "notes": ["The change that spin–orbit coupling makes to the gap is from HSE06 made self-consistent with it.", "Coordinates of k are in the reciprocal axes of the conventional cell."], "structure": {"cell": {"a": 8.152, "c": 11.242}, "sites": [["Li", "4d", 0, 0.5, 0.25], ["Ba", "4e", 0, 0, 0.1929], ["Hf", "8h", 0.215, 0.3635, 0], ["F", "4c", 0, 0.5, 0], ["F", "8h", 0.12, 0.8123, 0], ["F", "16i", 0.0734, 0.2055, 0.3958], ["F", "16i", 0.1111, 0.3257, 0.1637]], "relaxed_in": "r²SCAN", "starting_structure": "a guess, made by putting other elements into another crystal's structure, and relaxing or resizing it with learned potentials"}, "values": {"band_gap_eV": 9.06, "gap_type": "direct", "valence_top_at": "Γ", "conduction_bottom_at": "Γ", "least_direct_gap_eV": 9.06, "band_gap_with_spin_orbit_eV": 9.05, "least_direct_gap_with_spin_orbit_eV": 9.05}, "ground_state": {"method": "r²SCAN", "program": "dft", "energy_above_hull_meV_per_atom": 0, "band_gap_eV": 7.44, "band_gap_with_spin_orbit_eV": 7.42, "magnetic_order": "none"}, "notes_on_the_results": {"notes": ["The valence bands are as high at the zone-boundary point k = (0.5, 0.5, 0), to within 0.01 eV."], "on_the_method": {"known_error": "In our tests on 19 halides to which it gave over 6 eV, HSE06 was 2 eV narrower than the measured gap on average."}}, "run_times": {"this_property": ["HSE06 single point with band energies (30 atoms, 16 k-points, bands at 3 k-points): 47 s on 16 vCPUs (AMD EPYC).", "HSE06 single point (30 atoms, 2×2×2 k-mesh): 13 s on 16 vCPUs (Intel Xeon).", "HSE06+SOC single point (30 atoms, 2×2×2 k-mesh): 85 s on 16 vCPUs (Intel Xeon).", "Together these used 39 vCPU-minutes."]}}